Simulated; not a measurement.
{"material": "amorphous Sb₄₁Te₅₉", "family": "selector and phase-change alloys", "design": {"base": "Sb", "second": "Te", "second_percent": 59, "third": null, "third_percent": 0, "fourth": null, "fourth_percent": 0}, "nominal_atomic_percent": {"Sb": 41.0, "Te": 59.0}, "method": "One cell of this glass, which learned potentials quenched from the melt and DFT then relaxed. One cell's values scatter about the glass's. The melts were cooled under a load, which was chosen to bring six trial glasses near their measured densities. So fast a quench leaves more disorder than a real glass has, and the composition may really crystallise or unmix. VASP then calculated the cells in r²SCAN+rVV10 at one k-point, without spin. A cell counts as relaxed if no force is over 0.15 eV/Å. A learned potential proposes how the ions follow a strain or a field, and directions in which it slides are pinned. That can leave one cell's modulus a fifth too high. The moduli are Voigt's averages, an upper bound. Neighbours are counted within 0.4 Å of the sum of their covalent radii but not across four-membered rings, and their means are over the atoms. The mean bond length averages each kind of bond's median. The formation energy is from the elements' crystals and molecules, whose runs had their own cutoff and k-meshes, with no correction. The electrons' responses are plain r²SCAN's. The spectrum is of independent electrons on a finer mesh, with the empty bands raised by HSE06's shift. Tauc's line is fitted where α is 100,000 to 400,000 per cm. The index is at 1550 nm, from that spectrum alone. The index leaves out the defects' absorption, below the Tauc gap or under 0.25 eV in r²SCAN. A nearly gapless cell's index can be a fifth from the others'.", "check_against_measurements": {"summary": "Against measurements on chalcogenide films and glasses, this method's mean error, and its root-mean-square error in a change, were: density 3% low and 4% (32 cases, and 1 with no value); Young's modulus 14% low and 20% (32 cases); index 7% high and 11% (18 cases); dielectric constant κ 4% high and 24% (8 cases, and 2 with no value); Tauc gap 22% low and 29% (27 cases). Over amorphous materials of all sorts, they were 1% high and 2% for 50 bond lengths, and 1% high and 13% for 53 coordination numbers. Between like materials the Tauc gap did no better than predicting no change. There were too few cases to judge dielectric constant κ. No formation energy or thermal conductivity was compared.", "properties": {"density": {"bar": "met", "least_change_taken_as_resolved": "10%"}, "Young's modulus": {"bar": "missed, with an error in a change of 20%, against a bar of 13% and 44% for predicting no change", "least_change_taken_as_resolved": "22%"}, "refractive index": {"bar": "missed, with an error in a change of 11%, against a bar of 3.5% and 22% for predicting no change", "least_change_taken_as_resolved": "13%"}, "mean bond length": {"bar": "missed, with an error in a change of 2.7% among films, against a bar of 2% and 22% for predicting no change", "least_change_taken_as_resolved": "4%"}, "mean coordination number": {"bar": "missed, with an error in a change of 13% (15% among films), against a bar of 10% and 69% for predicting no change", "least_change_taken_as_resolved": "17%"}}, "failed": {"Tauc gap, between like materials": "an error in a change of 29%, against a bar of 9% and 24% for predicting no change"}}, "atoms_in_the_cell": {"Sb": 42, "Te": 60}, "density_g_per_cm3": 5.877, "youngs_modulus_gpa": 19.743, "mean_coordination": 2.569, "mean_bond_length_angstrom": 2.888, "formation_energy_ev_per_atom": 0.007, "bulk_modulus_gpa": 16.157, "shear_modulus_gpa": 7.615, "failures": [], "structure_from_the_learned_potential": {"cubic_cell_side_angstrom": 15.089, "positions_angstrom": {"Sb": [[0.328, 2.907, 8.925], [3.647, 7.508, 13.207], [10.77, 9.832, 4.405], [7.004, 3.052, 9.481], [2.226, 9.977, 9.919], [1.501, 12.947, 14.32], [8.204, 6.362, 2.902], [14.705, 4.928, 1.633], [7.705, 0.415, 3.682], [15.026, 0.669, 4.402], [10.418, 2.577, 11.62], [7.021, 5.605, 6.734], [4.467, 2.866, 4.941], [4.574, 8.585, 2.088], [5.212, 9.487, 6.19], [9.274, 0.614, 8.409], [5.039, 4.598, 1.231], [1.199, 3.119, 13.131], [10.736, 3.371, 4.394], [11.956, 10.104, 13.829], [4.539, 0.119, 12.888], [8.57, 12.075, 0.062], [10.597, 3.807, 0.54], [0.137, 6.59, 8.069], [4.322, 4.086, 12.353], [1.135, 7.965, 11.78], [11.868, 12.946, 7.252], [9.345, 13.499, 11.461], [14.818, 0.969, 0.881], [14.81, 10.502, 8.512], [12.672, 12.651, 2.353], [11.601, 7.813, 7.91], [4.677, 6.929, 9.381], [13.758, 3.258, 14.559], [0.48, 9.203, 0.837], [1.092, 14.35, 9.329], [11.242, 6.62, 12.608], [12.434, 5.56, 3.544], [5.61, 14.731, 7.351], [3.922, 13.826, 3.505], [13.08, 4.63, 8.495], [8.479, 9.719, 11.483]], "Te": [[10.601, 6.815, 1.504], [6.493, 10.797, 2.256], [1.902, 12.572, 7.072], [3.965, 4.244, 7.712], [13.658, 7.863, 5.887], [13.329, 8.534, 10.052], [12.76, 9.788, 1.674], [0.881, 9.612, 4.577], [9.735, 3.778, 8.937], [9.698, 5.868, 5.548], [7.004, 12.195, 12.768], [9.59, 7.162, 10.388], [10.03, 12.327, 3.277], [9.137, 4.841, 13.429], [11.512, 0.23, 10.109], [6.562, 5.35, 11.116], [14.338, 0.647, 7.652], [2.855, 8.482, 7.549], [2.979, 13.03, 11.912], [10.27, 10.43, 7.192], [10.535, 0.007, 5.936], [3.941, 1.79, 10.659], [3.435, 10.686, 3.999], [11.249, 12.777, 14.432], [1.993, 5.597, 10.426], [9.174, 9.049, 14.153], [7.764, 1.326, 11.601], [5.158, 1.202, 2.553], [3.15, 0.641, 6.137], [8.119, 14.97, 0.341], [4.414, 12.281, 8.294], [5.15, 9.099, 11.257], [14.352, 7.01, 14.613], [4.944, 12.938, 0.949], [14.172, 14.255, 13.829], [10.55, 1.031, 14.522], [8.407, 3.307, 2.251], [2.613, 1.191, 14.744], [6.649, 13.233, 5.196], [1.095, 13.685, 2.672], [8.148, 12.996, 8.93], [0.057, 10.637, 13.333], [14.826, 1.409, 11.333], [1.363, 2.728, 3.044], [7.151, 8.08, 8.149], [13.706, 12.431, 5.203], [7.143, 2.298, 5.856], [6.148, 2.964, 14.26], [1.561, 7.346, 3.086], [8.048, 9.009, 4.223], [5.162, 6.829, 4.887], [12.587, 0.84, 2.765], [2.518, 5.441, 0.282], [13.008, 4.692, 11.51], [1.517, 4.64, 6.338], [14.242, 12.58, 10.343], [3.475, 9.791, 14.836], [13.485, 3.631, 5.627], [6.482, 6.902, 0.393], [10.961, 11.114, 10.954]]}}, "structure_relaxed_by_dft": {"cubic_cell_side_angstrom": 15.337, "positions_angstrom": {"Sb": [[0.289, 3.026, 9.05], [3.657, 7.779, 13.31], [10.885, 9.985, 4.482], [7.005, 2.983, 9.697], [2.192, 10.12, 10.124], [1.429, 12.872, 14.451], [8.441, 6.326, 3.133], [0.073, 4.963, 1.524], [7.844, 0.166, 3.948], [0.279, 0.602, 4.39], [10.553, 2.602, 11.734], [6.872, 5.921, 6.486], [4.576, 2.728, 4.817], [4.615, 8.737, 2.014], [5.092, 9.71, 6.4], [9.289, 0.638, 8.483], [4.952, 4.542, 1.38], [1.331, 2.954, 13.156], [10.938, 3.257, 4.296], [12.028, 10.258, 13.998], [4.588, 15.318, 13.027], [8.725, 12.386, 0.108], [11.019, 3.987, 0.434], [15.197, 6.786, 8.158], [4.434, 4.117, 12.678], [1.124, 7.996, 11.872], [12.114, 13.246, 7.351], [9.35, 13.835, 11.772], [15.202, 0.931, 0.802], [15.066, 10.784, 8.702], [12.884, 12.782, 2.336], [11.572, 8.397, 8.078], [4.797, 6.929, 9.607], [14.272, 3.28, 14.75], [0.373, 9.297, 0.948], [0.956, 14.664, 9.406], [11.424, 6.81, 12.748], [12.594, 5.626, 3.731], [5.608, 14.968, 7.615], [3.975, 13.848, 3.651], [13.245, 4.697, 8.763], [8.518, 9.966, 11.778]], "Te": [[10.659, 6.927, 1.582], [6.59, 10.844, 2.364], [1.83, 12.836, 7.215], [4.808, 4.473, 7.723], [13.688, 8.207, 6.126], [13.363, 8.93, 10.175], [12.958, 9.918, 1.692], [0.828, 9.965, 4.784], [9.694, 3.776, 9.006], [10.39, 5.791, 5.547], [7.078, 12.423, 13.062], [9.723, 7.4, 10.607], [10.212, 12.427, 3.237], [9.426, 4.934, 13.628], [11.482, 0.175, 10.198], [6.684, 5.312, 11.344], [14.557, 0.769, 7.66], [2.857, 8.568, 7.814], [2.866, 13.271, 12.018], [10.259, 10.95, 7.156], [10.588, 15.251, 6.046], [4.057, 1.842, 10.934], [3.422, 10.801, 4.116], [11.461, 12.939, 14.757], [2.166, 5.587, 10.584], [9.256, 9.285, 14.44], [7.965, 1.429, 11.983], [5.352, 0.991, 2.637], [3.24, 0.739, 6.336], [8.705, 15.33, 0.31], [4.295, 12.578, 8.539], [5.276, 9.175, 11.466], [14.642, 7.049, 14.929], [5.135, 12.978, 1.15], [14.444, 14.423, 14.094], [11.009, 1.191, 14.556], [8.973, 3.218, 2.255], [2.721, 1.08, 14.882], [6.701, 13.394, 5.544], [1.273, 13.866, 2.626], [8.142, 13.255, 9.279], [15.29, 10.655, 13.389], [14.944, 1.47, 11.431], [1.812, 2.664, 3.072], [7.18, 8.102, 8.245], [13.838, 12.62, 5.251], [7.367, 2.264, 5.777], [6.227, 3.009, 14.689], [1.057, 7.623, 3.322], [8.22, 8.969, 4.394], [4.867, 7.261, 4.904], [13.118, 0.801, 2.808], [2.57, 5.54, 0.169], [13.322, 5.014, 11.615], [1.137, 4.984, 6.285], [14.37, 12.896, 10.455], [3.602, 10.035, 14.97], [14.119, 3.768, 5.512], [6.523, 6.847, 0.69], [10.975, 11.395, 11.315]]}}, "run_times": ["melt and quench on a learned NEP in LAMMPS, and an anneal on PET-MAD-S 1.6, 6 runs (98 to 102 atoms): 981 to 1,382 s each on 4 vCPUs (AMD EPYC).", "r²SCAN+rVV10 relaxation in VASP, 5 runs (98 to 102 atoms): 641 to 1,307 s each on 16 vCPUs (AMD EPYC, Intel Xeon).", "r²SCAN response to a field in VASP (98 atoms): 1,811 s on 16 vCPUs (Intel Xeon).", "r²SCAN+rVV10 force constants in VASP (98 atoms): 852 s on 16 vCPUs (AMD EPYC).", "r²SCAN+rVV10 elastic constants in VASP, 5 runs (98 to 102 atoms): 897 to 1,457 s each on 16 vCPUs (AMD EPYC, Intel Xeon).", "HSE06 levels in VASP, 3 runs (98 to 102 atoms): 225 to 272 s each on 16 vCPUs (AMD EPYC).", "r²SCAN optical spectrum in VASP, 3 runs (98 to 102 atoms): 532 to 905 s each on 16 vCPUs (AMD EPYC).", "r²SCAN response to a field in VASP, with no result, 2 runs: 90 to 145 s each on 16 vCPUs (AMD EPYC)."]}